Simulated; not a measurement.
{"subject": "A step of wet etching: the Si–O bond of Si(OH)F₂–OSiH₃, attacked in water by F⁻ with NH₄⁺, with 3 further water molecules", "context": "The cluster is a free molecule that stands for one site of SiO₂, with no lattice to hold it. The etchant is met in ammonium fluoride. Clusters and etchants are crossed systematically, so this needn't be a workable etch, and one step's rate isn't a film's etch rate.", "cluster_smiles": "O[Si:1](F)(F)[O:2][SiH3]", "etchant_smiles": "[F-:3].[NH4+]", "numbered_atoms": "1 is the centre, 2 leaves it, and 3 or an atom like it attacks. Protons on N, O, S and halogens are free to move, so the names are of the starting forms.", "total_charge": 0, "method": {"search": "A learned potential (OrbMol-v2), with a correction for the solvent that we fitted to DFT, searched at random for the complexes, intermediates and saddles, with protons passing directly or by way of the other molecules. It kept only paths on which the named etchant breaks the named bond, though a water may bind the centre too, and which leave the cluster's other bonds whole. So an attack by another of the molecules, on another bond or on a capping group may be faster. Most of that search ran on a quicker network that we taught to copy the potential, which then refined the lowest. All structures are closed shells, so no path by way of radicals, or of the solid's own electrons and holes, was searched.", "structures_and_vibrations": "B3LYP-D4 in PySCF, in a C-PCM continuum of water with SMD's radii (but at least 2 Å for metals), then converged the lowest candidates, followed each saddle downhill to both its ends by relaxations in short steps, and gave the vibrations, by differences of its forces. Its basis is def2-SVP on H to F, and def2-TZVP on heavier atoms without the main groups' f functions, with diffuse functions on N, chalcogens and halogens. Every structure, vibration and energy here is from DFT or beyond. ", "energies": "Final energies are single points by PySCF, in the def2-TZVPD basis with density fitting, in SMD's continuum of water at 25 °C, with SMD18's radii for Br and I and at least 2 Å for each metal. Elements past Kr have def2's scalar-relativistic core potentials, and there is no other relativity, no spin–orbit coupling and no counterpoise correction. The second continuum is C-PCM, with 1.2 times the van der Waals radii (1.32 Å for H, and at least 2.4 Å for metals) and no surface tensions. The values in a vacuum are on the same structures. There most ions with two or more negative charges don't bind their last electrons, which only the basis holds in. CCSD(T) is a composite estimate of its basis limit in a vacuum, with ωB97M-V's solvation energy added: Hartree–Fock in quadruple zeta, MP2's correlation extrapolated from triple and quadruple zeta (both by PySCF), and Psi4's DLPNO-CCSD(T) less its local MP2 in triple zeta, with its normal cut-offs, but for a tight one on pairs and looser ones on triples. The bases are jun-cc-pV(n+d)Z for H, B to F and Al to Cl, cc-pwCVnZ for the d block, and aug-cc-pwCVnZ less its highest diffuse shell for the heavier p block, with core potentials from Cu on. The d block's outer cores and the heavier p block's d shells are correlated, and other cores are frozen. On 14 small reactions of ours, the local approximation was 0.014 eV (0.6% of their mean size) from canonical CCSD(T) on average, and at most 0.04 eV (3%), and bound every complex a little too weakly. ωB97M-V was repeated in def2-QZVPPD, as a check of the basis. Psi4 repeated ωB97M-V as a second code, with PCMSolver's IEF-PCM on the same spheres, in the median of five tilings. It began from PySCF's orbitals in a small basis, and took from PySCF SMD's surface tensions and any core potentials' integrals.", "charges_and_bond_orders": "Charges, Wiberg's bond orders (both in intrinsic atomic orbitals) and frontier levels are ωB97M-V's in SMD. Atoms are numbered by their lines in that point's own structure, and angles are in degrees.", "free_energies": "A free energy adds to each method's energy the zero-point and thermal terms of a rigid rotor and harmonic oscillator, with Grimme's free-rotor entropy for soft modes, at 1 mol/L. Each state is the lowest arrangement that was found for it, with no symmetry number or entropy of conformers, so values are for one bond. Changes of conformer and of hydrogen bonds, the moves of protons away from an intermediate's centre or within the reactants' and products' complexes, and a metal's uptake of water are all taken to be fast.", "barriers_and_rates": "The barrier is the largest rise in free energy along the path, from the separate reactants, their complex, or any intermediate that is reached before that rise's top. B3LYP-D4, with estimated thermal terms, judges which minima off the path are so reached. But where such a minimum seemed deep enough to raise the barrier, and its way in lay within about 30 kJ/mol of that top, ωB97M-V at 25 °C settles it for all methods. Every method's barrier is along the path that is lowest by ωB97M-V, which needn't be its own lowest. Rates are Eyring's, with no tunnelling or recrossing. The continuum is that of pure water at 25 °C at every temperature, which is a rough stand-in for a hot or concentrated bath, and its own entropy is counted in the energy. Bringing molecules together costs a gas's entropy here, so a barrier from the separate reactants probably grows too fast with temperature, by roughly 15 kJ/mol in 100 K, and these rates give no reliable activation energy."}, "known_errors": "These calculations missed their check against measurements, in every method. On 31 measured rates of molecules in water, ωB97M-V's barriers are 13 kJ/mol (17%) off on average, which is over a hundredfold in rate. It orders 49 of 53 clearly different pairs of molecules' rates rightly, but its differences are about as far off as the measured ones are large. Against 19 etch rates of Si, Ge and their compounds, each taken as one site's barrier, it's 27 kJ/mol (30%) off, and orders only 16 of 21 clear pairs rightly, so it doesn't predict selectivities. Its 22 activation energies are 30 kJ/mol (51%) too low on average. No molecule tested an oxidation, fluoride's attack on Si, or any bond of Si or Ge but Si–O, and nothing tested HfO₂, ZrO₂, a low-k film or any III–V compound but AlN. For Si–O bonds, ωB97M-V's barriers are 13 kJ/mol (19%) too high on average for four methylsiloxanes with H₃O⁺ and OH⁻, but 30 (30%) too low against six etch rates of silica. In our own tests, three new searches in place of the one, with an earlier and less thorough way of following them up, moved 102 barriers by 4 kJ/mol (6%) on average, 13 of them by over 10, and by at most 26. Converging and vibrating the structures again in a triple-zeta basis on every atom moved 21 smaller cases' barriers by 1.2 kJ/mol (1.4%) on average, and by at most 4. The forces leave out the grid's response. Adding it, on a finer grid, moved 34 structures' free energies by 0.3 kJ/mol on average (0.4% of a typical barrier), and by at most 3.", "separate_reactants": {"about": "The zero of every level is the cluster alone at 1 mol/L, and the etchant together with its waters at 1 mol/L, each in the continuum. That leaves out the coming together of F⁻ and NH₄⁺ from a dilute bath, whose free energy is −6 kJ/mol by ωB97M-V at 1 mol/L, from three waters round each. The etchant's waters are arranged as in a further search, for forms with fewer hydrogen bonds, whose softer vibrations lower the free energy. ", "cluster": {"centre": "Si2", "centre's_charge": 2.09, "centre's_neighbours": [{"atoms": "Si2–O5", "group": "O(Si), which leaves", "length_ang": 1.585, "bond_order": 0.78, "charge": -1.02, "hydrogen_bonds_accepted": 0}, {"atoms": "Si2–O1", "group": "OH", "length_ang": 1.609, "bond_order": 0.79, "charge": -0.91, "hydrogen_bonds_accepted": 0, "angle_from_the_leaving_atom": 111}, {"atoms": "Si2–F3", "group": "F", "length_ang": 1.598, "bond_order": 0.64, "charge": -0.58, "hydrogen_bonds_accepted": 0, "angle_from_the_leaving_atom": 110}, {"atoms": "Si2–F4", "group": "F", "length_ang": 1.598, "bond_order": 0.64, "charge": -0.58, "hydrogen_bonds_accepted": 0, "angle_from_the_leaving_atom": 110}], "highest_filled_eV": -11.554, "lowest_empty_eV": 0.622, "imaginary_modes_counted_as_real_per_cm": ["61i"]}, "etchant_with_its_waters": {"molecules": "F⁻ + NH₄⁺ + 3 H₂O", "highest_filled_eV": -11.274, "imaginary_modes_counted_as_real_per_cm": ["50i", "33i", "23i", "15i"]}}, "mechanism": "associative: the centre takes a new group, and the bond breaks afterwards", "lowest_path_found": [{"point": "the reactants' complex", "molecules": "Si₂H₄O₂F₂ + F⁻ + NH₄⁺ + 3 H₂O", "free_energy_at_25_C_kJ_per_mol": {"ωB97M-V": 22.2, "PBE0-D3(BJ)": 14.2, "r²SCAN-D4": 13.8, "LC-ωPBE-D3(BJ)": 23.7, "CCSD(T)": 28.2, "ωB97M-V in C-PCM": 14.4}, "energy_without_thermal_terms_by_ωB97M-V_kJ_per_mol": -51.8, "centre": "Si2", "centre's_charge": 2.06, "centre's_neighbours": [{"atoms": "Si2–O5", "group": "O(Si), which leaves", "length_ang": 1.596, "bond_order": 0.76, "charge": -1.02, "hydrogen_bonds_accepted": 0}, {"atoms": "Si2–O1", "group": "OH", "length_ang": 1.587, "bond_order": 0.87, "charge": -0.96, "hydrogen_bonds_accepted": 0, "angle_from_the_leaving_atom": 116}, {"atoms": "Si2–F3", "group": "F", "length_ang": 1.611, "bond_order": 0.61, "charge": -0.58, "hydrogen_bonds_accepted": 1, "angle_from_the_leaving_atom": 108}, {"atoms": "Si2–F4", "group": "F", "length_ang": 1.602, "bond_order": 0.63, "charge": -0.58, "hydrogen_bonds_accepted": 0, "angle_from_the_leaving_atom": 110}], "imaginary_modes_counted_as_real_per_cm": ["32i"]}, {"point": "saddle 1", "what": "Between the two ends of its descents, Si2–F7 forms.", "unstable_mode_per_cm": "191i", "that_mode_mostly_changes": ["Si2–F7"], "free_energy_at_25_C_kJ_per_mol": {"ωB97M-V": 25.4, "PBE0-D3(BJ)": 31.2, "r²SCAN-D4": 21.4, "LC-ωPBE-D3(BJ)": 34.6, "CCSD(T)": 34.8, "ωB97M-V in C-PCM": 22.8}, "energy_without_thermal_terms_by_ωB97M-V_kJ_per_mol": -55.7, "centre": "Si2", "centre's_charge": 2.01, "centre's_neighbours": [{"atoms": "Si2–O5", "group": "O(Si), which leaves", "length_ang": 1.617, "bond_order": 0.74, "charge": -1.02, "hydrogen_bonds_accepted": 0}, {"atoms": "Si2–O1", "group": "OH", "length_ang": 1.619, "bond_order": 0.8, "charge": -0.92, "hydrogen_bonds_accepted": 0, "angle_from_the_leaving_atom": 121}, {"atoms": "Si2–F3", "group": "F", "length_ang": 1.612, "bond_order": 0.62, "charge": -0.58, "hydrogen_bonds_accepted": 0, "angle_from_the_leaving_atom": 116}, {"atoms": "Si2–F4", "group": "F", "length_ang": 1.632, "bond_order": 0.58, "charge": -0.61, "hydrogen_bonds_accepted": 0, "angle_from_the_leaving_atom": 100}, {"atoms": "Si2–F7", "group": "F", "length_ang": 2.271, "bond_order": 0.19, "charge": -0.64, "hydrogen_bonds_accepted": 3, "angle_from_the_leaving_atom": 82}]}, {"point": "intermediate 1", "what": "an adduct", "molecules": "Si₂H₄O₂F₃⁻ + NH₄⁺ + 3 H₂O", "free_energy_at_25_C_kJ_per_mol": {"ωB97M-V": -1.8, "PBE0-D3(BJ)": 0.9, "r²SCAN-D4": -3.9, "LC-ωPBE-D3(BJ)": 4.8, "CCSD(T)": 5.8, "ωB97M-V in C-PCM": -7.5}, "energy_without_thermal_terms_by_ωB97M-V_kJ_per_mol": -88.7, "centre": "Si2", "centre's_charge": 1.99, "centre's_neighbours": [{"atoms": "Si2–O5", "group": "O(Si), which leaves", "length_ang": 1.679, "bond_order": 0.64, "charge": -1.02, "hydrogen_bonds_accepted": 1}, {"atoms": "Si2–O1", "group": "OH", "length_ang": 1.663, "bond_order": 0.71, "charge": -0.9, "hydrogen_bonds_accepted": 1, "angle_from_the_leaving_atom": 120}, {"atoms": "Si2–F3", "group": "F", "length_ang": 1.71, "bond_order": 0.49, "charge": -0.64, "hydrogen_bonds_accepted": 0, "angle_from_the_leaving_atom": 91}, {"atoms": "Si2–F4", "group": "F", "length_ang": 1.643, "bond_order": 0.59, "charge": -0.6, "hydrogen_bonds_accepted": 0, "angle_from_the_leaving_atom": 119}, {"atoms": "Si2–F7", "group": "F", "length_ang": 1.705, "bond_order": 0.5, "charge": -0.65, "hydrogen_bonds_accepted": 0, "angle_from_the_leaving_atom": 90}]}, {"point": "saddle 2", "what": "Between the two ends of its descents, Si2–O9 forms.", "unstable_mode_per_cm": "64i", "that_mode_mostly_changes": ["Si2–O9"], "free_energy_at_25_C_kJ_per_mol": {"ωB97M-V": 27.6, "PBE0-D3(BJ)": 35.5, "r²SCAN-D4": 27.3, "LC-ωPBE-D3(BJ)": 37.7, "CCSD(T)": 36.3, "ωB97M-V in C-PCM": 22.5}, "energy_without_thermal_terms_by_ωB97M-V_kJ_per_mol": -53.6, "centre": "Si2", "centre's_charge": 1.98, "centre's_neighbours": [{"atoms": "Si2–O5", "group": "O(Si), which leaves", "length_ang": 1.665, "bond_order": 0.65, "charge": -1.03, "hydrogen_bonds_accepted": 0}, {"atoms": "Si2–O1", "group": "OH", "length_ang": 1.711, "bond_order": 0.63, "charge": -0.88, "hydrogen_bonds_accepted": 1, "angle_from_the_leaving_atom": 105}, {"atoms": "Si2–F3", "group": "F", "length_ang": 1.698, "bond_order": 0.5, "charge": -0.62, "hydrogen_bonds_accepted": 1, "angle_from_the_leaving_atom": 99}, {"atoms": "Si2–F4", "group": "F", "length_ang": 1.664, "bond_order": 0.56, "charge": -0.62, "hydrogen_bonds_accepted": 0, "angle_from_the_leaving_atom": 101}, {"atoms": "Si2–F7", "group": "F", "length_ang": 1.688, "bond_order": 0.53, "charge": -0.64, "hydrogen_bonds_accepted": 0, "angle_from_the_leaving_atom": 100}, {"atoms": "Si2–O9", "group": "OH₂", "length_ang": 2.804, "bond_order": 0.09, "charge": -0.8, "hydrogen_bonds_accepted": 0, "angle_from_the_leaving_atom": 177}]}, {"point": "intermediate 2", "what": "an adduct", "molecules": "Si₂H₆O₃F₃⁻ + NH₄⁺ + 2 H₂O", "free_energy_at_25_C_kJ_per_mol": {"ωB97M-V": 20.4, "PBE0-D3(BJ)": 31.8, "r²SCAN-D4": 17.3, "LC-ωPBE-D3(BJ)": 29.6, "CCSD(T)": 33.2, "ωB97M-V in C-PCM": 16.4}, "energy_without_thermal_terms_by_ωB97M-V_kJ_per_mol": -75.3, "centre": "Si2", "centre's_charge": 1.93, "centre's_neighbours": [{"atoms": "Si2–O5", "group": "O(Si), which leaves", "length_ang": 1.749, "bond_order": 0.54, "charge": -1.01, "hydrogen_bonds_accepted": 1}, {"atoms": "Si2–O1", "group": "OH₂", "length_ang": 1.974, "bond_order": 0.35, "charge": -0.69, "hydrogen_bonds_accepted": 0, "angle_from_the_leaving_atom": 88}, {"atoms": "Si2–F3", "group": "F", "length_ang": 1.697, "bond_order": 0.52, "charge": -0.64, "hydrogen_bonds_accepted": 0, "angle_from_the_leaving_atom": 175}, {"atoms": "Si2–F4", "group": "F", "length_ang": 1.693, "bond_order": 0.5, "charge": -0.65, "hydrogen_bonds_accepted": 0, "angle_from_the_leaving_atom": 90}, {"atoms": "Si2–F7", "group": "F", "length_ang": 1.706, "bond_order": 0.5, "charge": -0.64, "hydrogen_bonds_accepted": 0, "angle_from_the_leaving_atom": 90}, {"atoms": "Si2–O9", "group": "OH", "length_ang": 1.734, "bond_order": 0.59, "charge": -0.9, "hydrogen_bonds_accepted": 1, "angle_from_the_leaving_atom": 91}]}, {"point": "saddle 3", "what": "Between the two ends of its descents, H19 moves from O1 to O10, H23 moves from O11 to O5 and H24 moves from O10 to O11.", "unstable_mode_per_cm": "512i", "that_mode_mostly_changes": ["O10–H24", "O11–H24"], "free_energy_at_25_C_kJ_per_mol": {"ωB97M-V": 58.1, "PBE0-D3(BJ)": 59.5, "r²SCAN-D4": 41.3, "LC-ωPBE-D3(BJ)": 59.0, "CCSD(T)": 79.2, "ωB97M-V in C-PCM": 60.7}, "energy_without_thermal_terms_by_ωB97M-V_kJ_per_mol": -25.8, "centre": "Si2", "centre's_charge": 1.91, "centre's_neighbours": [{"atoms": "Si2–O5", "group": "O(Si), which leaves", "length_ang": 1.807, "bond_order": 0.47, "charge": -0.99, "hydrogen_bonds_accepted": 1}, {"atoms": "Si2–O1", "group": "OH", "length_ang": 1.787, "bond_order": 0.54, "charge": -0.87, "hydrogen_bonds_accepted": 1, "angle_from_the_leaving_atom": 88}, {"atoms": "Si2–F3", "group": "F", "length_ang": 1.708, "bond_order": 0.49, "charge": -0.66, "hydrogen_bonds_accepted": 0, "angle_from_the_leaving_atom": 89}, {"atoms": "Si2–F4", "group": "F", "length_ang": 1.719, "bond_order": 0.5, "charge": -0.66, "hydrogen_bonds_accepted": 0, "angle_from_the_leaving_atom": 177}, {"atoms": "Si2–F7", "group": "F", "length_ang": 1.728, "bond_order": 0.47, "charge": -0.65, "hydrogen_bonds_accepted": 0, "angle_from_the_leaving_atom": 89}, {"atoms": "Si2–O9", "group": "OH", "length_ang": 1.777, "bond_order": 0.54, "charge": -0.89, "hydrogen_bonds_accepted": 1, "angle_from_the_leaving_atom": 92}], "other_changing_bonds": [{"atoms": "O1–H19", "length_ang": 1.504, "bond_order": 0.21}, {"atoms": "O5–H23", "length_ang": 1.49, "bond_order": 0.2}, {"atoms": "O10–H19", "length_ang": 1.041, "bond_order": 0.63}, {"atoms": "O10–H24", "length_ang": 1.277, "bond_order": 0.36}, {"atoms": "O11–H23", "length_ang": 1.043, "bond_order": 0.63}, {"atoms": "O11–H24", "length_ang": 1.152, "bond_order": 0.47}]}, {"point": "intermediate 3", "what": "an adduct", "molecules": "Si₂H₆O₃F₃⁻ + NH₄⁺ + 2 H₂O", "free_energy_at_25_C_kJ_per_mol": {"ωB97M-V": 39.2, "PBE0-D3(BJ)": 47.4, "r²SCAN-D4": 36.6, "LC-ωPBE-D3(BJ)": 46.7, "CCSD(T)": 53.9, "ωB97M-V in C-PCM": 30.2}, "energy_without_thermal_terms_by_ωB97M-V_kJ_per_mol": -48.9, "centre": "Si2", "centre's_charge": 1.94, "centre's_neighbours": [{"atoms": "Si2–O5", "group": "OH(Si), which leaves", "length_ang": 2.011, "bond_order": 0.31, "charge": -0.84, "hydrogen_bonds_accepted": 0}, {"atoms": "Si2–O1", "group": "OH", "length_ang": 1.74, "bond_order": 0.58, "charge": -0.9, "hydrogen_bonds_accepted": 1, "angle_from_the_leaving_atom": 89}, {"atoms": "Si2–F3", "group": "F", "length_ang": 1.69, "bond_order": 0.53, "charge": -0.65, "hydrogen_bonds_accepted": 0, "angle_from_the_leaving_atom": 174}, {"atoms": "Si2–F4", "group": "F", "length_ang": 1.712, "bond_order": 0.49, "charge": -0.63, "hydrogen_bonds_accepted": 0, "angle_from_the_leaving_atom": 83}, {"atoms": "Si2–F7", "group": "F", "length_ang": 1.705, "bond_order": 0.51, "charge": -0.65, "hydrogen_bonds_accepted": 0, "angle_from_the_leaving_atom": 85}, {"atoms": "Si2–O9", "group": "OH", "length_ang": 1.73, "bond_order": 0.58, "charge": -0.9, "hydrogen_bonds_accepted": 1, "angle_from_the_leaving_atom": 88}]}, {"point": "saddle 4", "what": "Between the two ends of its descents, Si2–O5 breaks.", "unstable_mode_per_cm": "35, which isn't imaginary", "that_mode_mostly_changes": ["Si2–O5"], "free_energy_at_25_C_kJ_per_mol": {"ωB97M-V": 42.0, "PBE0-D3(BJ)": 52.2, "r²SCAN-D4": 39.2, "LC-ωPBE-D3(BJ)": 51.0, "CCSD(T)": 56.6, "ωB97M-V in C-PCM": 35.5}, "energy_without_thermal_terms_by_ωB97M-V_kJ_per_mol": -49.3, "centre": "Si2", "centre's_charge": 1.94, "centre's_neighbours": [{"atoms": "Si2–O5", "group": "OH(Si), which leaves", "length_ang": 2.148, "bond_order": 0.25, "charge": -0.85, "hydrogen_bonds_accepted": 0}, {"atoms": "Si2–O1", "group": "OH", "length_ang": 1.731, "bond_order": 0.61, "charge": -0.89, "hydrogen_bonds_accepted": 1, "angle_from_the_leaving_atom": 85}, {"atoms": "Si2–F3", "group": "F", "length_ang": 1.675, "bond_order": 0.54, "charge": -0.64, "hydrogen_bonds_accepted": 0, "angle_from_the_leaving_atom": 177}, {"atoms": "Si2–F4", "group": "F", "length_ang": 1.681, "bond_order": 0.51, "charge": -0.64, "hydrogen_bonds_accepted": 0, "angle_from_the_leaving_atom": 87}, {"atoms": "Si2–F7", "group": "F", "length_ang": 1.703, "bond_order": 0.5, "charge": -0.63, "hydrogen_bonds_accepted": 0, "angle_from_the_leaving_atom": 82}, {"atoms": "Si2–O9", "group": "OH", "length_ang": 1.739, "bond_order": 0.6, "charge": -0.89, "hydrogen_bonds_accepted": 1, "angle_from_the_leaving_atom": 84}]}, {"point": "the products' complex", "molecules": "SiH₂O₂F₃⁻ + SiH₄O + NH₄⁺ + 2 H₂O", "free_energy_at_25_C_kJ_per_mol": {"ωB97M-V": 4.3, "PBE0-D3(BJ)": 4.3, "r²SCAN-D4": 0.6, "LC-ωPBE-D3(BJ)": 11.3, "CCSD(T)": 11.0, "ωB97M-V in C-PCM": -1.7}, "energy_without_thermal_terms_by_ωB97M-V_kJ_per_mol": -82.7, "centre": "Si2", "centre's_charge": 2.0, "centre's_neighbours": [{"atoms": "Si2–O5", "group": "OH(Si), which leaves", "length_ang": 4.482, "bond_order": 0, "charge": -0.93, "hydrogen_bonds_accepted": 1}, {"atoms": "Si2–O1", "group": "OH", "length_ang": 1.673, "bond_order": 0.69, "charge": -0.88, "hydrogen_bonds_accepted": 1}, {"atoms": "Si2–F3", "group": "F", "length_ang": 1.709, "bond_order": 0.51, "charge": -0.65, "hydrogen_bonds_accepted": 0}, {"atoms": "Si2–F4", "group": "F", "length_ang": 1.708, "bond_order": 0.48, "charge": -0.62, "hydrogen_bonds_accepted": 1}, {"atoms": "Si2–F7", "group": "F", "length_ang": 1.639, "bond_order": 0.59, "charge": -0.6, "hydrogen_bonds_accepted": 0}, {"atoms": "Si2–O9", "group": "OH", "length_ang": 1.674, "bond_order": 0.69, "charge": -0.89, "hydrogen_bonds_accepted": 1}]}], "barrier": {"at_25_C_kJ_per_mol": {"ωB97M-V": 59.9, "PBE0-D3(BJ)": 59.5, "r²SCAN-D4": 45.3, "LC-ωPBE-D3(BJ)": 59.0, "CCSD(T)": 79.2, "ωB97M-V in C-PCM": 68.2}, "range_over_the_methods_kJ_per_mol": 33.9, "that_range_as_percent_of_ωB97M-V's_barrier": 57, "by_ωB97M-V_it_runs": "from intermediate 1 to saddle 3", "its_parts_by_ωB97M-V_kJ_per_mol": {"energy_in_a_vacuum": 99.3, "the_continuum": -36.3, "zero_point_energy": -10.8, "thermal_enthalpy": -6.6, "minus_T_times_entropy": 14.4}, "the_same_rise_by_the_structures'_B3LYP-D4_kJ_per_mol": 62.2, "the_same_rise_in_repeats_kJ_per_mol": {"ωB97M-V/def2-QZVPPD": 65.2, "ωB97M-V by Psi4": 59.4}}, "rates": [{"celsius": 25, "barrier_by_ωB97M-V_kJ_per_mol": 59.9, "log10_of_the_rate_per_second_with_1_mol_per_L_of_etchant_with_its_parts_together": {"ωB97M-V": 2.3, "PBE0-D3(BJ)": 2.4, "r²SCAN-D4": 4.9, "LC-ωPBE-D3(BJ)": 2.5, "CCSD(T)": -1.1, "ωB97M-V in C-PCM": 0.8}}, {"celsius": 80, "barrier_by_ωB97M-V_kJ_per_mol": 72.9, "log10_of_the_rate_per_second_with_1_mol_per_L_of_etchant_with_its_parts_together": {"ωB97M-V": 2.1, "PBE0-D3(BJ)": 1.9, "r²SCAN-D4": 4.6, "LC-ωPBE-D3(BJ)": 2.0, "CCSD(T)": -1.0, "ωB97M-V in C-PCM": 1.7}}], "net_reaction": {"about": "That bond's reaction with the neutral reagent, between separate molecules in the continuum with no explicit water, each at 1 mol/L but for water, which is pure. Against eight measured equilibria, ωB97M-V's net reactions are 28 kJ/mol (109%) too favourable for the four in which HF replaces a borate's OH, and 6 (47%) off on average for the rest. Against the NBS tables (Wagman et al., J. Phys. Chem. Ref. Data 11, Suppl. 2, 1982), ωB97M-V in SMD hydrates a lone HF 14 kJ/mol (43%) too weakly, and a water 4 kJ/mol (16%) too strongly, which by itself makes the side with HF too high.", "smiles": "F + O[Si](F)(F)O[SiH3] >> O[SiH3] + O[Si](F)(F)F", "free_energy_at_25_C_kJ_per_mol": {"ωB97M-V": -18.7, "PBE0-D3(BJ)": -17.5, "r²SCAN-D4": -22.7, "LC-ωPBE-D3(BJ)": -14.8, "CCSD(T)": -18.5, "ωB97M-V in C-PCM": -15.3}, "energy_without_thermal_terms_by_ωB97M-V_kJ_per_mol": -12.4}, "starts_in_the_search": 9612, "doubts": ["Some of these results are doubtful; see the notes after them."], "series": ["Si–OSiH₃, with OH or F on the centre, in which what changes is the number of F groups on the centre", "Si(OH)F₂–OSiH₃ with each etchant"], "structures_ang": {"the separate cluster": ["O -1.799 0.250 1.042", "Si -0.204 0.268 1.256", "F 0.288 1.692 1.790", "F 0.234 -0.749 2.408", "O 0.548 -0.094 -0.092", "Si 0.784 -0.392 -1.704", "H -2.414 0.453 1.764", "H -0.520 -0.711 -2.328", "H 1.712 -1.537 -1.819", "H 1.371 0.819 -2.318"], "the reactants' complex": ["O 1.589 1.777 0.963", "Si 1.423 1.774 -0.616", "F 2.283 0.591 -1.290", "F 2.107 3.099 -1.203", "O -0.076 1.658 -1.152", "Si -1.316 1.893 -2.220", "F 0.135 0.500 2.457", "N 1.191 -1.912 2.058", "O -1.457 -1.419 -1.046", "O -2.101 -0.017 1.199", "O 1.153 -2.131 -0.740", "H 0.965 1.246 1.600", "H -1.182 0.944 -3.347", "H -1.247 3.285 -2.723", "H -2.586 1.675 -1.498", "H 0.618 -2.657 2.467", "H 0.773 -0.969 2.284", "H 2.139 -1.976 2.444", "H 1.226 -2.029 1.014", "H -1.714 -0.915 -0.231", "H -2.034 -2.196 -1.057", "H -1.270 0.225 1.688", "H -2.510 0.826 0.955", "H 1.681 -1.404 -1.105", "H 0.210 -1.869 -0.901"], "saddle 1": ["O -2.447 0.029 0.939", "Si -1.518 1.304 0.576", "F -1.059 1.456 -0.961", "F -2.677 2.453 0.541", "O -0.518 1.949 1.671", "Si 0.751 1.541 2.654", "F 0.144 -0.236 0.440", "N -0.570 -1.503 -1.861", "O 2.094 0.826 -1.037", "O 1.184 -0.004 -3.474", "O -1.051 -2.220 1.662", "H -2.031 -0.824 1.212", "H 2.023 1.511 1.902", "H 0.508 0.242 3.321", "H 0.823 2.608 3.681", "H -0.395 -2.513 -1.858", "H 0.019 -1.039 -2.593", "H -0.315 -1.090 -0.934", "H -1.563 -1.337 -2.054", "H 2.947 0.490 -0.726", "H 1.420 0.426 -0.435", "H 1.634 0.315 -2.651", "H 1.860 -0.497 -3.963", "H -0.918 -2.262 2.621", "H -0.342 -1.625 1.325"], "intermediate 1": ["O 0.426 1.525 1.303", "Si -0.926 0.630 1.673", "F -1.910 1.970 1.272", "F -1.579 0.652 3.181", "O -1.669 -0.300 0.490", "Si -2.883 0.050 -0.583", "F 0.007 -0.720 2.135", "N 0.242 -2.217 -0.414", "O 0.670 2.061 -1.401", "O 2.901 0.341 1.094", "O 2.015 -0.301 -1.451", "H 2.730 0.022 0.177", "H -4.145 0.386 0.117", "H -2.498 1.155 -1.494", "H -3.082 -1.183 -1.382", "H 2.559 -0.424 -2.244", "H -0.133 -2.867 -1.111", "H -0.524 -1.642 -0.008", "H 0.700 -2.748 0.334", "H 0.510 1.988 -0.430", "H -0.213 2.054 -1.802", "H 3.055 -0.461 1.616", "H 1.290 1.049 1.367", "H 1.522 0.552 -1.578", "H 0.936 -1.572 -0.863"], "saddle 2": ["O -0.008 -1.020 -0.657", "Si -1.240 -0.007 -1.276", "F -0.605 1.223 -0.292", "F -1.844 1.197 -2.252", "O -2.590 -0.392 -0.380", "Si -2.895 -1.412 0.866", "F -1.431 -1.068 -2.576", "N 0.138 1.103 2.378", "O 0.954 0.780 -2.834", "O 2.815 1.474 -0.880", "O 2.001 -0.407 0.965", "H 0.073 -1.858 -1.134", "H -4.329 -1.282 1.219", "H -2.615 -2.822 0.491", "H -2.073 -1.068 2.055", "H 0.950 0.502 2.104", "H 0.459 1.956 2.847", "H 1.249 -0.063 -3.208", "H 3.736 1.356 -1.157", "H -0.492 0.584 3.000", "H -0.354 1.337 1.498", "H 1.644 1.005 -2.165", "H 2.666 0.795 -0.180", "H 1.274 -0.726 0.359", "H 2.517 -1.188 1.211"], "intermediate 2": ["O -1.806 1.618 -0.373", "Si -1.216 0.235 0.905", "F -2.045 1.120 2.093", "F 0.123 1.256 1.086", "O -0.422 -0.580 -0.422", "Si -0.978 -1.772 -1.401", "F -2.682 -0.546 0.516", "N 2.103 -0.821 1.747", "O -0.646 -0.953 2.033", "O 0.187 2.356 -1.966", "O 1.987 0.403 -0.995", "H -2.548 1.336 -0.933", "H -2.094 -1.317 -2.269", "H 0.155 -2.165 -2.279", "H -1.418 -2.973 -0.647", "H 2.563 -1.737 1.795", "H 1.062 -0.922 1.911", "H -0.925 -0.770 2.941", "H -1.071 1.920 -0.992", "H 2.504 -0.208 2.465", "H 2.260 -0.399 0.814", "H 0.476 3.268 -1.813", "H 2.388 -0.138 -1.692", "H 0.949 1.793 -1.698", "H 1.093 -0.003 -0.826"], "saddle 3": ["O 2.165 0.839 0.006", "Si 0.563 1.218 -0.688", "F -0.079 1.562 0.856", "F 1.072 2.848 -0.888", "O 0.124 -0.518 -0.455", "Si 0.186 -1.706 -1.587", "F 1.115 0.841 -2.282", "N -2.801 0.225 0.104", "O -1.046 1.591 -1.344", "O 2.197 -0.211 2.318", "O 0.008 -1.181 1.978", "H 2.744 1.614 -0.037", "H -0.670 -1.410 -2.763", "H 1.564 -2.001 -2.054", "H -0.343 -2.934 -0.934", "H -2.303 -0.050 0.957", "H -3.620 0.788 0.358", "H -1.095 1.429 -2.296", "H 2.239 0.271 1.396", "H -2.129 0.786 -0.528", "H -3.117 -0.621 -0.380", "H 2.186 0.483 2.996", "H -0.035 -0.949 0.962", "H 1.046 -0.762 2.250", "H 0.028 -2.150 2.056"], "intermediate 3": ["O 0.596 0.232 -1.452", "Si -1.133 0.068 -1.345", "F -1.288 -0.745 -2.818", "F -1.347 1.597 -2.085", "O -1.092 1.174 0.335", "Si -1.414 2.819 0.417", "F -2.816 0.001 -1.082", "N 1.321 -2.769 0.119", "O -0.903 -1.332 -0.355", "O 0.351 0.252 2.282", "O 2.347 -0.144 0.500", "H 0.852 0.970 -2.020", "H -2.771 3.082 -0.101", "H -1.347 3.166 1.857", "H -0.402 3.608 -0.318", "H 1.625 -3.326 -0.686", "H 1.212 -3.385 0.931", "H -1.734 -1.710 -0.039", "H 1.177 0.080 1.761", "H 0.405 -2.269 -0.095", "H 2.022 -2.035 0.326", "H 0.060 -0.617 2.598", "H -0.574 0.762 1.108", "H 1.738 0.080 -0.265", "H 3.113 0.444 0.428"], "saddle 4": ["O 0.610 -0.579 2.226", "Si -0.560 -1.236 1.133", "F -0.728 -2.701 1.927", "F 0.711 -1.714 0.143", "O -0.447 0.677 0.163", "Si -1.489 1.954 0.422", "F -1.829 -0.468 1.968", "N -0.334 -1.006 -2.511", "O -1.629 -1.639 -0.179", "O 2.923 0.218 1.080", "O 1.734 0.793 -1.268", "H 0.226 -0.006 2.903", "H -2.872 1.535 0.108", "H -1.071 3.041 -0.496", "H -1.401 2.430 1.821", "H -0.907 -0.480 -3.179", "H 0.478 -0.432 -2.228", "H -2.533 -1.318 -0.055", "H 2.083 -0.047 1.549", "H -0.001 -1.864 -2.962", "H -0.902 -1.251 -1.650", "H 3.256 0.986 1.567", "H 0.377 0.821 -0.394", "H 2.315 0.625 -0.476", "H 1.991 1.661 -1.614"], "the products' complex": ["O 0.229 0.928 -1.948", "Si 0.064 -0.718 -2.202", "F -1.491 -0.505 -2.879", "F 1.628 -0.946 -1.554", "O -1.024 1.197 1.702", "Si -2.457 1.414 0.901", "F 0.590 -1.341 -3.624", "N 0.190 -1.403 1.659", "O -0.535 -1.769 -1.045", "O 2.748 -0.387 0.860", "O 1.187 1.909 0.444", "H 0.914 1.621 -0.459", "H -2.400 2.631 0.053", "H -3.522 1.556 1.922", "H -2.768 0.244 0.042", "H -0.331 -0.538 1.899", "H 1.203 -1.183 1.640", "H -1.494 -1.898 -1.099", "H 3.701 -0.521 0.977", "H 1.848 1.233 0.710", "H -0.006 -2.146 2.337", "H -0.096 -1.690 0.697", "H 2.545 -0.651 -0.062", "H -0.180 1.516 1.254", "H -0.541 1.447 -2.225"]}, "notes_on_the_results": {"doubts": ["For saddle 4: the surface is so flat that the vibrations don't confirm it as a saddle."]}, "run_times": ["search by a learned potential (OrbMol-v2) plus a model of solvation (25 atoms): 771 s on 32 vCPUs (AMD EPYC).", "convergence of saddles, with the descents to their ends, by B3LYP-D4 in C-PCM water, in PySCF, 4 runs (25 atoms): 666 to 1,250 s each on 8 vCPUs (AMD EPYC).", "relaxation of the lowest candidates by B3LYP-D4 in C-PCM water, in PySCF, 5 runs (25 atoms): 320 to 433 s each on 8 vCPUs (AMD EPYC).", "vibrations by B3LYP-D4 in C-PCM water, in PySCF, 9 runs (25 atoms): 660 to 1,110 s each on 16 vCPUs (AMD EPYC, Intel Xeon).", "search by a learned potential (OrbMol-v2) plus a model of solvation, 4 runs (2 to 10 atoms): 11 to 237 s each on 4 vCPUs (AMD EPYC, Intel Xeon).", "relaxation of the lowest candidates by B3LYP-D4 in C-PCM water, in PySCF, 5 runs (2 to 15 atoms): 12 to 294 s each on 4 vCPUs (AMD EPYC).", "vibrations by B3LYP-D4 in C-PCM water, in PySCF, 5 runs (2 to 15 atoms): 7 to 250 s each on 4 vCPUs (AMD EPYC, Intel Xeon).", "search by a learned potential (OrbMol-v2) plus a model of solvation (15 atoms): 397 s on 16 vCPUs (AMD EPYC).", "def2-TZVPD single points in PySCF, in four functionals in SMD water, and in ωB97M-V also in C-PCM and a vacuum, 14 runs (2 to 25 atoms): 11 to 886 s each on 4 vCPUs (AMD EPYC, Intel Xeon).", "ωB97M-V/def2-QZVPPD single point in SMD water, in PySCF, 9 runs (25 atoms): 192 to 295 s each on 16 vCPUs (AMD EPYC, Intel Xeon).", "ωB97M-V/def2-QZVPPD single point in SMD water, in PySCF, 2 runs (10 to 15 atoms): 55 to 106 s each on 4 vCPUs (AMD EPYC)."]}